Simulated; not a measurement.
{"formula": "HoPo", "space_group": "Fm-3m", "property": "surface energy and work function", "of": {"face": "(1 1 0)", "termination": "HoPo, with HoPo at 2.21 Å beneath it as cut"}, "method": {"name": "r²SCAN+rVV10 on a slab", "program": "our DFT code", "known_error": "In our r²SCAN tests, work functions were 0.2 eV too low on average and up to 0.7 (37 faces of 16 crystals), and five elements' mean surface energies within 21% of measurement; compounds' are untested."}, "notes": ["The surface stress is rough: in our test on one face of a metal, it went from 0.8 to 1.9 N/m with the mesh and the thickness.", "The cut breaks 14.5 Ho–Po (3.12 Å) bonds per nm², for the two new faces together.", "The values leave out spin–orbit coupling.", "The remaining notes are on the crystal's structure and ground state.", "A real form can lie above another if it is made at high pressure or temperature. DFT can also misrank two forms, as r²SCAN puts rutile above anatase, and hcp Co above bcc.", "Nearly all the compounds of Po from which the hull is built are copies of like elements' compounds, so a missing competing phase is likelier than usual.", "Ho is calculated as trivalent, with its 4f electrons held in the core, so their moment and levels are left out. Its PAW file is pslibrary's, regenerated with an added f projector that was set by agreement with VASP.", "The ground state's values with spin–orbit coupling are our DFT code's without it, plus the changes that VASP finds in r²SCAN, since our DFT code can't add it with our PAW files that hold 4f electrons in the core."], "caution": "Some of these results are doubtful; see the notes after them.", "values": {"surface_energy_J_per_m2": 0.77, "work_function_eV": 3.19, "tensile_surface_stress_averaged_over_directions_N_per_m": 1.3, "outer_atoms_move_out_from_slab_middle_A": {"Ho": -0.28, "Po": 0.22}}, "structure": {"cell": {"a": 6.242}, "sites": [["Ho", "4a", 0, 0, 0], ["Po", "4b", 0.5, 0.5, 0.5]], "relaxed_in": "r²SCAN+rVV10", "starting_structure": "a measured one from the Crystallography Open Database", "slab": {"atoms": 14, "thickness_A": 15.4, "surface_cell": {"a": 4.41, "b": 6.24, "gamma": 90.0}}}, "ground_state": {"method": "r²SCAN+rVV10", "program": "our DFT code", "energy_above_hull_meV_per_atom": 81, "magnetic_order_without_4f_moments": "none"}, "notes_on_the_results": {"notes": ["The slab is bare and stoichiometric. A learned potential (PET-MAD) chose its cut and starting positions, from which r²SCAN+rVV10 relaxed it. A reconstruction may have been missed, and no other thickness was tried.", "Another cut of this face, which the learned potential puts about as low or lower, wasn't calculated to the end or failed a check.", "The remaining notes are on the crystal's structure and ground state.", "The crystal lies 81 meV per atom above another structure of this formula, one built by analogy with a form of YTe, in space group P-6m2."]}, "run_times": {"this_property": ["The learned potential PET-MAD, first guess at the structure, which DFT may not use (2 atoms): 20 s on 4 vCPUs (AMD EPYC).", "The learned potential PET-MAD, screening and relaxations of candidate slabs, 3 runs (at most 112 atoms): from 25 s (1 face) to 50 s (8 faces) on 16 vCPUs (AMD EPYC), summing to 1.7 min.", "Our DFT code, r²SCAN+rVV10 relaxation in a fixed cell, 5 runs (cell with vacuum): from 87 s (10 atoms, 81 k-points, 7 steps) to 11 min (28 atoms, 30 k-points, 9 steps) on 16 vCPUs (AMD EPYC), summing to 24 min.", "Our DFT code, r²SCAN+rVV10 single point, 5 runs: from 23 s (2 atoms, 3,549 k-points) to 68 s (4 atoms, 1,890 k-points) on 4 vCPUs (AMD EPYC), summing to 3.9 min.", "Our DFT code, r²SCAN+rVV10 single point, 4 runs (cell with vacuum): from 38 s (14 atoms, 117 k-points) to 81 s (28 atoms, 63 k-points) on 16 vCPUs (AMD EPYC), summing to 3.8 min.", "Together these used 8.2 vCPU-hours.", "These runs were for 5 cuts of its faces together."]}}